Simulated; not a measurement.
{"formula": "Y2IrPd", "space_group": "P4/mmm", "property": "relaxed structure and formation energy", "method": {"name": "r²SCAN", "program": "our DFT code", "known_error": "On alloys and other crystals with few anions or none in our tests, it missed measured formation enthalpies by 0.05 eV per atom and volumes by 1.5% on average. Its competing phases and elements may have used any of our builds. Put on one zero, their energies agreed within 0.13 meV per atom in nine of ten, but about one magnetic run in fifty ended in another state."}, "notes": ["A learned potential took the relaxation's first steps, and DFT finished it. No distortion of lower symmetry was looked for, except any that an order of spins or orbitals brings, so the crystal may be unstable against one.", "The values with spin–orbit coupling rest on a further run, with no atom moved. All the others leave it out. In our tests on six compounds, our DFT code and VASP differed by 0.01 eV per atom on average in the coupling's effect on the formation energy.", "The hull is built from a list of measured and predicted phases of these elements, in the same method. Most of those were relaxed by a learned potential and then loosely by DFT, which in a few left the potential's cell as it was.", "In our tests the cohesive energies of 22 transition metals missed by 0.4 eV per atom on average, and a compound carries its elements' errors in proportion.", "The states at the Fermi level are averaged over about 0.1 eV.", "The formation energy is relative to hcp Y (ferromagnetic in r²SCAN, unlike the real metal; the moments lower that metal by about 40 meV per Y atom), fcc Ir and fcc Pd (ferromagnetic in r²SCAN, unlike the real metal; the moments lower that metal by about 10 meV per Pd atom)."], "caution": "Some of these results are doubtful; see the notes after them.", "structure": {"cell": {"a": 3.433, "c": 7.027}, "sites": [["Y", "2g", 0, 0, 0.2406], ["Ir", "1c", 0.5, 0.5, 0], ["Pd", "1d", 0.5, 0.5, 0.5]], "relaxed_in": "r²SCAN", "before_relaxation": {"source": "a calculated one from the Alexandria database", "space_group": "P4/mmm", "cell": {"a": 3.479, "c": 6.966}, "sites": [["Y", "2g", 0, 0, 0.2392], ["Ir", "1c", 0.5, 0.5, 0], ["Pd", "1d", 0.5, 0.5, 0.5]]}}, "values": {"formation_energy_eV_per_atom": -0.896, "energy_above_hull_meV_per_atom": 29, "cohesive_energy_eV_per_atom": 5.76, "band_gap_eV": 0.0, "states_at_fermi_level_per_eV_per_atom": 0.63, "unenhanced_sommerfeld_coefficient_mJ_per_K2_per_mol_of_atoms": 1.49, "density_g_per_cm3": 9.55, "volume_Å3_per_atom": 20.7, "magnetic_order": "none", "formation_energy_with_spin_orbit_eV_per_atom": -0.88, "band_gap_with_spin_orbit_eV": 0.0, "states_at_fermi_level_with_spin_orbit_per_eV_per_atom": 0.64, "dimensions_of_bonding": 3, "is_polar": false, "nearest_neighbours_Å": {"Y–Ir": 2.96, "Y–Pd": 3.04}, "neighbours": {"Y": "4 Ir at 2.96 Å, 4 Pd at 3.04 Å and 6 Y (1 at 3.38, 4 at 3.43 and 1 at 3.65 Å)", "Ir": "8 Y at 2.96 Å, 4 Ir at 3.43 Å and 2 Pd at 3.51 Å", "Pd": "8 Y at 3.04 Å, 4 Pd at 3.43 Å and 2 Ir at 3.51 Å"}, "lowest_mixture_of_other_formulas": [{"formula": "Y3Ir2Pd", "space_group": "Cmmm", "share_of_atoms": 0.75, "formation_energy_eV_per_atom": -0.896, "structure_is_from": "Alexandria"}, {"formula": "YPd", "space_group": "Cmcm", "share_of_atoms": 0.25, "formation_energy_eV_per_atom": -0.921, "structure_is_from": "the Materials Project"}], "energy_above_that_mixture_meV_per_atom": 6}, "notes_on_the_results": {"notes": ["In a separate calculation of its elastic constants at 0 K, a strain lowered the structure's energy, so it came out mechanically unstable. These values are for it undistorted.", "The crystal lies 29 meV per atom above another structure of this formula, one from the Materials Project in space group Fm-3m. That structure has a formation energy of −0.924 eV per atom and 20.6 Å³ per atom, and is listed with 4 atoms in its primitive cell. On its own mesh of k-points, that structure's gap is zero in r²SCAN.", "No lower state came from starting with parallel or opposed spins."]}, "run_times": {"relaxation_and_ground_state": ["The learned potential PET-MAD, first guess at the structure, which DFT may not use (4 atoms): 11 s on 4 vCPUs (AMD EPYC).", "Our DFT code, r²SCAN single point, 11 runs: from 4 s (4 atoms, 384 k-points, light settings) to 17 s (8 atoms, 192 k-points, spin-polarised, light settings) on 4 vCPUs (AMD EPYC), summing to 95 s.", "Our DFT code, r²SCAN relaxation (4 atoms, 486 k-points, 5 steps): 7 s on 4 vCPUs (AMD EPYC).", "Our DFT code, r²SCAN relaxation (4 atoms, 2,560 k-points, 5 steps): 13 s on 16 vCPUs (AMD EPYC).", "Our DFT code, r²SCAN single point with band energies (4 atoms, 512 k-points, bands at 234 k-points): 11 s on 4 vCPUs (AMD EPYC).", "Our DFT code, r²SCAN single point with density of states (4 atoms, 1,600 k-points): 16 s on 4 vCPUs (AMD EPYC).", "Our DFT code, r²SCAN+SOC single point with density of states (4 atoms, 1,600 k-points): 14 s on 16 vCPUs (AMD EPYC).", "Together these used 17 vCPU-minutes."]}}